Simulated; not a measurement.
{"formula": "MgIn", "space_group": "C2/m", "property": "electric field gradients and quadrupole couplings", "method": {"name": "r²SCAN", "program": "dft", "known_error": "In our tests on 74 crystals, 83 quadrupole couplings of various elements lay typically 10% from the measured ones, and within 25% four times in five, though small ones can be far off."}, "notes": ["The gradients are for atoms at rest. Vzz is the tensor's principal value of largest size. A coupling is the size of eQVzz/h, for the isotope's tabulated quadrupole moment Q (Stone, IAEA, INDC(NDS)-0833, 2021).", "Spin–orbit coupling is left out, which can move the gradients at and beside In. In our tests it moved some heavy elements' by next to nothing, and Bi's in Bi₂Se₃ by over half."], "caution": "Some of these results are doubtful; see the notes after them.", "structure": {"cell": {"a": 11.5, "b": 3.32, "c": 5.223, "beta": 111.44}, "sites": [["Mg", "4i", 0.1245, 0, 0.2921], ["In", "4i", 0.3768, 0, 0.21]], "relaxed_in": "r²SCAN", "starting_structure": "a calculated one from the Alexandria database"}, "values": {"sites": {"Mg": {"Vzz_1e21_V_per_m2": -0.23, "asymmetry": 0.54, "isotope": "25Mg", "quadrupole_coupling_size_MHz": 1.1, "highest_NQR_line_MHz": 0.313}, "In": {"Vzz_1e21_V_per_m2": -9.46, "asymmetry": 0.16, "Vzz_axis": "at 42° to its shortest bond (to Mg)", "isotope": "115In", "quadrupole_coupling_size_MHz": 177, "highest_NQR_line_MHz": 29.4}}}, "ground_state": {"method": "r²SCAN", "program": "dft", "energy_above_hull_meV_per_atom": 31, "magnetic_order": "none"}, "notes_on_the_results": {"notes": ["By Löwdin's projections, In's p orbital along the axis of Vzz holds 1.15 electrons, and the two across it 0.77 each on average. These counts move charge from anions to cations, so they compare only between sites with like neighbours, and to about 0.03 electron. In our tests such counts followed large changes of a gradient, but not always those of about 10%.", "At Mg, a coarser mesh of k-points may change the gradient by up to a quarter, or by 0.04 × 10²¹ V/m² where it is small.", "The remaining notes are on the crystal's structure and ground state.", "The crystal lies 31 meV per atom above another structure of this formula, a measured one (COD 1538230) in space group P4/mmm."]}, "run_times": {"this_property": ["r²SCAN single point with electric field gradients, 2 runs (4 atoms): 6 s (4,320 k-points) and 48 s (11,664 k-points) on 16 vCPUs.", "r²SCAN single point (4 atoms, 2,640 k-points): 17 s on 16 vCPUs (Intel Xeon).", "Together these used 19 vCPU-minutes."]}}